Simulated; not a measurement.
{"formula": "C6H8CdCl2N2", "space_group": "P2_1/m", "property": "phonon spectrum", "method": {"name": "harmonic phonons by finite displacements in r²SCAN+rVV10", "program": "The DFT code for the forces and phonopy 4.13 for the interpolation, with our own scripts for the force constants and sums", "known_error": "In our tests of r²SCAN on insulators without moments, the highest optical frequency at Γ, without any longitudinal shift, was typically 1.3% from the measured one (91 crystals) and the entropy at 298 K 1.2% (62), with nine in ten within about 6 and 4%, but one soft polar mode was 30% too low."}, "notes": ["The force constants are from frozen waves at 8 distinct wavevectors, on a superlattice that is at least 12 Å across.", "The LO–TO splitting is from Born charges and ε∞ found by perturbation theory with r²SCAN.", "The optical frequencies at Γ are without the shift of the longitudinal modes.", "The sums over the modes are given whether or not the crystal survives to each temperature, and leave out anharmonicity and thermal expansion.", "An instability between the calculated wavevectors could be missed, as could a weak one to a uniform strain.", "The Debye temperature is that of a Debye spectrum with the same mean frequency, and can lie far from the usual one, which rests on the sound waves.", "The dispersion's lines are in the reciprocal axes of the conventional cell, and run from Γ up to the wave that doubles the primitive cell. A point with * is interpolated, which is least sure for the lowest branches, and can make a real mode imaginary. At ζ = 0 the longitudinal modes have their shift for that direction. Only the lowest and the highest modes are listed, and … stands for the rest.", "Wavevectors q are in the reciprocal axes of the conventional cell.", "The remaining notes are on the crystal's structure and ground state.", "The gap in r²SCAN+rVV10 is typically 20 to 30% too narrow, by our tests."], "caution": "Some of these results are doubtful; see the notes after them.", "structure": {"cell": {"a": 6.062, "b": 7.517, "c": 9.954, "beta": 107.63}, "sites": [["N", "4f", 0.3421, 0.0587, 0.1892], ["H", "4f", 0.1741, 0.0848, 0.6068], ["H", "4f", 0.2546, 0.5779, 0.4105], ["H", "4f", 0.4015, 0.5655, 0.2211], ["H", "4f", 0.459, 0.1149, 0.1467], ["Cd", "2a", 0, 0, 0], ["C", "4f", 0.2119, 0.1576, 0.5224], ["C", "4f", 0.2573, 0.0663, 0.4125], ["C", "4f", 0.3074, 0.1568, 0.3034], ["Cl", "2e", 0.1135, 0.25, 0.8499], ["Cl", "2e", 0.7607, 0.25, 0.0827]], "relaxed_in": "r²SCAN+rVV10", "starting_structure": "a measured one from the Crystallography Open Database"}, "values": {"has_imaginary_modes": null, "highest_frequency_cm-1": 3520, "optical_frequencies_at_gamma_cm-1": [50, 53, 63, 66, 72, 80, 81, 89, 93, 95, 95, 98, 104, 129, 130, 135, 158, 166, 177, 181, 188, 198, 204, 221, 226, 242, 247, 302, 318, 354, 355, 367, 370, 407, 407, 493, 499, 505, 508, 548, 555, 557, 560, 577, 582, 603, 604, 740, 742, 765, 766, 785, 798, 845, 848, 863, 863, 943, 959, 979, 980, 1006, 1007, 1016, 1020, 1064, 1064, 1072, 1074, 1154, 1155, 1173, 1174, 1175, 1177, 1232, 1233, 1285, 1289, 1344, 1345, 1394, 1395, 1490, 1491, 1530, 1534, 1615, 1617, 1632, 1634, 1641, 1642, 1670, 1672, 3161, 3162, 3165, 3167, 3176, 3178, 3185, 3186, 3376, 3376, 3389, 3392, 3512, 3513, 3519, 3519], "highest_longitudinal_frequency_at_gamma_cm-1": 3520, "frequencies_at_zone_boundary_cm-1": {"q = (0, 0, 1/2)": [19, 22, 46, 50, 50, 55, 67, 78, 82, 86, 92, 92, 94, 97, 103, 105, 107, 128, 132, 159, 164, 177, 186, 198, 200, 206, 219, 231, 246, 246, 304, 315, 354, 356, 360, 377, 406, 408, 492, 501, 504, 509, 551, 555, 557, 558, 577, 582, 603, 603, 741, 741, 765, 766, 786, 799, 846, 848, 863, 863, 943, 959, 975, 984, 1007, 1017, 1022, 1030, 1064, 1065, 1072, 1073, 1153, 1155, 1174, 1175, 1175, 1177, 1233, 1234, 1288, 1289, 1344, 1345, 1394, 1395, 1490, 1491, 1534, 1534, 1615, 1617, 1632, 1634, 1641, 1642, 1670, 1672, 3161, 3162, 3165, 3167, 3176, 3178, 3185, 3186, 3376, 3376, 3390, 3393, 3512, 3512, 3519, 3519], "q = (1/2, 0, 0)": [21, 31, 52, 53, 57, 62, 65, 77, 90, 92, 94, 95, 97, 98, 107, 114, 118, 127, 134, 143, 168, 172, 193, 195, 201, 206, 209, 227, 236, 246, 309, 315, 351, 355, 357, 380, 406, 407, 496, 500, 504, 508, 547, 555, 557, 567, 575, 583, 603, 604, 740, 743, 766, 767, 782, 808, 843, 847, 858, 871, 944, 958, 978, 980, 1009, 1013, 1015, 1016, 1062, 1066, 1072, 1073, 1154, 1155, 1174, 1174, 1175, 1175, 1233, 1234, 1287, 1287, 1344, 1344, 1392, 1396, 1489, 1492, 1531, 1533, 1615, 1617, 1631, 1635, 1641, 1642, 1674, 1675, 3161, 3162, 3166, 3166, 3176, 3178, 3185, 3186, 3375, 3375, 3392, 3402, 3512, 3512, 3518, 3518], "q = (1/2, 0, 1/2)": [26, 38, 51, 53, 57, 58, 65, 77, 79, 90, 91, 96, 97, 100, 105, 114, 122, 125, 136, 166, 170, 171, 172, 201, 204, 206, 210, 226, 233, 242, 302, 321, 355, 356, 360, 373, 406, 407, 496, 500, 505, 507, 546, 555, 558, 569, 576, 583, 603, 605, 741, 742, 767, 768, 780, 808, 843, 847, 858, 871, 945, 958, 976, 981, 1003, 1010, 1015, 1022, 1062, 1066, 1071, 1074, 1152, 1154, 1174, 1175, 1175, 1176, 1233, 1233, 1286, 1288, 1344, 1345, 1392, 1396, 1489, 1492, 1532, 1534, 1615, 1617, 1631, 1634, 1641, 1642, 1674, 1675, 3161, 3162, 3166, 3166, 3176, 3178, 3184, 3186, 3375, 3376, 3392, 3402, 3512, 3513, 3518, 3519], "q = (0, 1/2, 0)": [28, 28, 36, 36, 70, 70, 76, 76, 81, 81, 90, 90, 94, 94, 109, 109, 116, 116, 163, 163, 174, 174, 195, 195, 202, 202, 221, 221, 243, 243, 313, 313, 349, 349, 365, 365, 414, 414, 492, 492, 513, 513, 542, 542, 562, 562, 580, 580, 600, 600, 743, 743, 764, 764, 787, 787, 851, 851, 869, 869, 947, 947, 991, 991, 998, 998, 1015, 1015, 1062, 1062, 1078, 1078, 1150, 1150, 1171, 1171, 1182, 1182, 1235, 1235, 1286, 1286, 1348, 1348, 1393, 1393, 1491, 1491, 1530, 1530, 1621, 1621, 1632, 1632, 1644, 1644, 1666, 1666, 3163, 3163, 3165, 3165, 3177, 3177, 3185, 3185, 3376, 3376, 3390, 3390, 3515, 3515, 3517, 3517], "q = (0, 1/2, 1/2)": [37, 37, 48, 48, 66, 66, 72, 72, 83, 83, 90, 90, 95, 95, 106, 106, 113, 113, 163, 163, 180, 180, 194, 194, 200, 200, 220, 220, 244, 244, 311, 311, 350, 350, 365, 365, 415, 415, 491, 491, 514, 514, 542, 542, 561, 561, 580, 580, 601, 601, 743, 743, 764, 764, 787, 787, 851, 851, 870, 870, 947, 947, 993, 993, 997, 997, 1016, 1016, 1062, 1062, 1077, 1077, 1149, 1149, 1172, 1172, 1183, 1183, 1234, 1234, 1286, 1286, 1348, 1348, 1393, 1393, 1491, 1491, 1531, 1531, 1621, 1621, 1632, 1632, 1644, 1644, 1667, 1667, 3163, 3163, 3165, 3165, 3177, 3177, 3185, 3185, 3376, 3376, 3391, 3391, 3515, 3515, 3517, 3517], "q = (1/2, 1/2, 0)": [37, 37, 50, 50, 60, 60, 79, 79, 83, 83, 94, 94, 101, 101, 112, 112, 126, 126, 165, 165, 169, 169, 187, 187, 201, 201, 221, 221, 237, 237, 312, 312, 350, 350, 364, 364, 416, 416, 491, 491, 513, 513, 542, 542, 563, 563, 580, 580, 601, 601, 745, 745, 764, 764, 785, 785, 851, 851, 874, 874, 946, 946, 991, 991, 998, 998, 1016, 1016, 1062, 1062, 1077, 1077, 1150, 1150, 1171, 1171, 1180, 1180, 1235, 1235, 1286, 1286, 1348, 1348, 1393, 1393, 1491, 1491, 1530, 1530, 1623, 1623, 1632, 1632, 1643, 1643, 1666, 1666, 3163, 3163, 3164, 3164, 3177, 3177, 3185, 3185, 3375, 3375, 3395, 3395, 3514, 3514, 3517, 3517], "q = (1/2, 1/2, 1/2)": [43, 43, 50, 50, 63, 63, 72, 72, 87, 87, 90, 90, 101, 101, 110, 110, 131, 131, 168, 168, 170, 170, 186, 186, 201, 201, 220, 220, 233, 233, 314, 314, 350, 350, 363, 363, 415, 415, 491, 491, 513, 513, 541, 541, 563, 563, 580, 580, 601, 601, 745, 745, 765, 765, 785, 785, 851, 851, 873, 873, 946, 946, 992, 992, 998, 998, 1016, 1016, 1062, 1062, 1077, 1077, 1149, 1149, 1172, 1172, 1181, 1181, 1235, 1235, 1286, 1286, 1348, 1348, 1393, 1393, 1491, 1491, 1530, 1530, 1623, 1623, 1631, 1631, 1643, 1643, 1666, 1666, 3163, 3163, 3164, 3164, 3177, 3177, 3185, 3185, 3376, 3376, 3395, 3395, 3514, 3514, 3517, 3517]}, "dispersion_cm-1": {"(ζ, 0, 0)": {"ζ = 0": [0, 0, 0, 50, 53, 63, 66, 72, 80, 81, 89, 95, 95, 98, 98, 115, 130, "…", 3401, 3512, 3513, 3519, 3519], "ζ = 1/4*": [15, 25, 43, 52, 54, 67, 67, 71, 80, 84, 91, 92, 96, 100, 103, 115, "…", 3401, 3512, 3513, 3518, 3519], "ζ = 1/2": [21, 31, 52, 53, 57, 62, 65, 77, 90, 92, 94, 95, 97, 98, 107, "…", 3402, 3512, 3512, 3518, 3519]}, "(0, ζ, 0)": {"ζ = 0": [0, 0, 0, 50, 53, 63, 67, 72, 80, 81, 89, 93, 95, 96, 98, 104, 129, "…", 3389, 3392, 3513, 3514, 3519, 3519], "ζ = 1/4*": [12, 18, 39, 44, 52, 67, 69, 76, 79, 84, 89, 89, 97, 100, 103, "…", 3391, 3513, 3514, 3518, 3518], "ζ = 1/2": [28, 28, 36, 36, 70, 70, 76, 76, 81, 81, 90, 90, 94, 94, 109, 109, 116, 116, 163, 163, 174, 174, 195, 195, 202, 202, 221, 221, 243, 243, "…", 3185, 3185, 3376, 3376, 3390, 3390, 3515, 3515, 3517, 3517]}, "(0, 0, ζ)": {"ζ = 0": [0, 0, 0, 50, 53, 64, 66, 72, 80, 81, 90, 95, 95, 97, 98, 108, 130, 130, "…", 3393, 3512, 3513, 3519, 3519], "ζ = 1/4*": [13, 14, 31, 52, 54, 57, 65, 76, 80, 85, 89, 92, 95, 96, 103, "…", 3393, 3512, 3513, 3519, 3519], "ζ = 1/2": [19, 22, 46, 50, 50, 55, 67, 78, 82, 86, 91, 93, 94, 97, 103, "…", 3390, 3393, 3512, 3512, 3519, 3519]}}, "density_of_states": {"bin_width_cm-1": 200, "percent_of_modes": [22, 10, 11, 7, 8, 12, 7, 4, 7, 0, 0, 0, 0, 0, 0, 7, 3, 4]}, "mean_frequency_cm-1": 1080, "mean_frequency_by_element_cm-1": {"N": 657, "H": 1705, "Cd": 101, "C": 863, "Cl": 146}, "debye_temperature_of_the_mean_frequency_K": 2072, "widest_gap_cm-1": 1486, "branch_groups": [{"branches": 30, "range_cm-1": [0, 251], "kinetic_energy_percent": {"Cl": 40, "C": 27, "Cd": 20}}, {"branches": 2, "range_cm-1": [301, 321], "kinetic_energy_percent": {"N": 64, "H": 14, "C": 14}}, {"branches": 4, "range_cm-1": [349, 380], "kinetic_energy_percent": {"N": 48, "H": 26, "C": 24}}, {"branches": 2, "range_cm-1": [406, 416], "kinetic_energy_percent": {"H": 57, "C": 34}}, {"branches": 4, "range_cm-1": [490, 514], "kinetic_energy_percent": {"C": 47, "H": 30, "N": 22}}, {"branches": 4, "range_cm-1": [540, 569], "kinetic_energy_percent": {"H": 56, "N": 23, "C": 20}}, {"branches": 2, "range_cm-1": [575, 583], "kinetic_energy_percent": {"C": 76, "H": 18}}, {"branches": 2, "range_cm-1": [601, 605], "kinetic_energy_percent": {"C": 70, "N": 20, "H": 10}}, {"branches": 2, "range_cm-1": [740, 745], "kinetic_energy_percent": {"C": 80, "H": 20}}, {"branches": 2, "range_cm-1": [764, 768], "kinetic_energy_percent": {"C": 52, "N": 32, "H": 16}}, {"branches": 2, "range_cm-1": [780, 808], "kinetic_energy_percent": {"H": 79, "C": 19}}, {"branches": 2, "range_cm-1": [843, 851], "kinetic_energy_percent": {"C": 55, "N": 25, "H": 21}}, {"branches": 2, "range_cm-1": [858, 874], "kinetic_energy_percent": {"H": 64, "C": 33}}, {"branches": 2, "range_cm-1": [943, 960], "kinetic_energy_percent": {"H": 75, "C": 24}}, {"branches": 6, "range_cm-1": [975, 1036], "kinetic_energy_percent": {"H": 77, "C": 12, "N": 11}}, {"branches": 4, "range_cm-1": [1061, 1078], "kinetic_energy_percent": {"C": 53, "H": 46}}, {"branches": 2, "range_cm-1": [1149, 1156], "kinetic_energy_percent": {"H": 80, "C": 14}}, {"branches": 4, "range_cm-1": [1171, 1183], "kinetic_energy_percent": {"H": 89}}, {"branches": 2, "range_cm-1": [1232, 1235], "kinetic_energy_percent": {"C": 65, "H": 23, "N": 12}}, {"branches": 2, "range_cm-1": [1285, 1289], "kinetic_energy_percent": {"C": 58, "H": 29, "N": 12}}, {"branches": 2, "range_cm-1": [1344, 1348], "kinetic_energy_percent": {"H": 74, "C": 23}}, {"branches": 2, "range_cm-1": [1392, 1396], "kinetic_energy_percent": {"C": 88, "H": 11}}, {"branches": 2, "range_cm-1": [1489, 1492], "kinetic_energy_percent": {"C": 64, "H": 34}}, {"branches": 2, "range_cm-1": [1530, 1534], "kinetic_energy_percent": {"C": 66, "H": 32}}, {"branches": 2, "range_cm-1": [1615, 1623], "kinetic_energy_percent": {"H": 82, "C": 10}}, {"branches": 4, "range_cm-1": [1631, 1644], "kinetic_energy_percent": {"C": 85, "H": 14}}, {"branches": 2, "range_cm-1": [1666, 1675], "kinetic_energy_percent": {"H": 90}}, {"branches": 4, "range_cm-1": [3161, 3167], "kinetic_energy_percent": {"H": 92}}, {"branches": 2, "range_cm-1": [3176, 3178], "kinetic_energy_percent": {"H": 92}}, {"branches": 2, "range_cm-1": [3184, 3186], "kinetic_energy_percent": {"H": 91}}, {"branches": 2, "range_cm-1": [3375, 3376], "kinetic_energy_percent": {"H": 94}}, {"branches": 2, "range_cm-1": [3389, 3404], "kinetic_energy_percent": {"H": 95}}, {"branches": 4, "range_cm-1": [3512, 3520], "kinetic_energy_percent": {"H": 92}}], "zero_point_energy_meV_per_atom": 200.9, "vibrational_free_energy_meV_per_atom": {"50 K": 201, "100 K": 199, "200 K": 191, "298 K": 180, "600 K": 124, "1000 K": 10}, "vibrational_entropy_J_per_K_mol_atoms": {"50 K": 1.9, "100 K": 4.7, "200 K": 9.3, "298 K": 13.1, "600 K": 22.5, "1000 K": 31.7}, "isochoric_heat_capacity_J_per_K_mol_atoms": {"50 K": 2.9, "100 K": 5.3, "200 K": 8.3, "298 K": 10.7, "600 K": 16.2, "1000 K": 19.7}, "isochoric_specific_heat_at_298_K_J_per_g_K": 0.7, "mean_on_site_force_constant_N_per_m": {"N": 767, "H": 249, "Cd": 105, "C": 791, "Cl": 54}, "rms_displacement_along_one_axis_at_298_K_Å": null, "rms_displacement_along_one_axis_at_0_K_Å": null, "rms_displacement_by_axis_at_298_K_Å": null}, "ground_state": {"method": "r²SCAN+rVV10", "program": "dft", "energy_above_hull_meV_per_atom": 137, "magnetic_order": "none"}, "notes_on_the_results": {"notes": ["The zone's boundary is listed only where a wave doubles the cell. The softest mode there has 52% of its kinetic energy on Cd and 31% on Cl, and moves the atoms mostly along b.", "A mode at Γ or on the zone's boundary is too soft, beside the calculation's noise, to be sure of its frequency or that it's real, so the displacements are unsettled and may be far off, and the sums at 50 to 200 K are less sure than the rest."]}, "run_times": {"this_property": ["r²SCAN+rVV10 single point, 274 runs: from 7 s (38 atoms, 48 k-points) to 44 s (76 atoms, 24 k-points) on 16 vCPUs (AMD EPYC), summing to 92 min.", "r²SCAN DFPT permittivity and Born charges with their ground state (38 atoms, 24 k-points, further k-points of its own for the field's response): 20 s on 16 vCPUs (AMD EPYC).", "phonopy, phonon spectrum and thermal properties from given force constants (38 atoms): 12 s on 4 vCPUs (AMD EPYC).", "phonopy, phonon density of states from given force constants (38 atoms): 6 s on 4 vCPUs (AMD EPYC).", "phonopy, phonon dispersion from given force constants (38 atoms): 2 s on 4 vCPUs (AMD EPYC).", "Together these used 25 vCPU-hours."]}}